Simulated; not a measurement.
{"formula": "VSb2O5", "space_group": "Pnma", "property": "magnetic ordering temperature, exchange couplings and magnons", "method": {"name": "r²SCAN+U (U = 1 eV on V) fit to collinear orders' energies, with a classical Monte Carlo", "program": "The DFT code and UppASD 6.0.2", "known_error": "On oxides and fluorides with a U it was mostly too low, and came within a quarter of the measured ordering temperature for 7 of 9 in our first test but only 1 of 11 in a second, where it gave 0.1 to 2 times the measured one, and it was far too high for a ferromagnetic iodide."}, "notes": ["The couplings are from the energies of collinear orders, with the relaxed crystal held. 13 runs were made, in cells of up to 64 atoms. The k-meshes have 12 to 18 points.", "The Curie–Weiss temperature is much rougher than an ordering temperature, and can have the wrong sign where couplings compete.", "A coupling's neighbours are the number of such pairs that an atom of its first site has, on average.", "With the same couplings, quantum spins S would have mean-field and Curie–Weiss temperatures (S + 1)/S times as large as these classical ones.", "With a U the couplings and magnons may still be too strong. Classical spins order too low, which can hide that in the temperature.", "The values leave out spin–orbit coupling.", "The remaining notes are on the crystal's structure and ground state.", "r²SCAN+U can choose the wrong magnetic order, or give one to a crystal that really has none.", "A U can give moments to a compound with one d electron that really has none, as it does the metal SrVO₃, and VO₂, whose ions really pair."], "caution": "Some of these results are doubtful; see the notes after them.", "structure": {"cell": {"a": 5.511, "b": 17.935, "c": 4.875}, "sites": [["V", "4c", 0.1723, 0.25, 0.1208], ["Sb", "8d", 0.1777, 0.5891, 0.9678], ["O", "4c", 0.1586, 0.25, 0.7936], ["O", "8d", 0.0763, 0.6787, 0.7426], ["O", "8d", 0.1342, 0.0439, 0.1604]], "relaxed_in": "r²SCAN+U (U = 1 eV on V)", "starting_structure": "a measured one from the Crystallography Open Database"}, "values": {"neel_temperature_K": 3.9, "mean_field_temperature_K": 18, "curie_weiss_temperature_K": -17, "model_keeps_the_order": true, "magnon_bandwidth_meV": 8.6, "fastest_magnon_speed_km_per_s": 3.5, "mean_spins_with_what_they_induce_μB": {"V": 1.0}, "chief_couplings": [{"pair": "V–V", "distance_Å": 3.03, "neighbours": 2, "spins": "opposed", "J_meV": -2.24}, {"pair": "V–V", "distance_Å": 4.55, "neighbours": 2, "spins": "parallel", "J_meV": 0.17}, {"pair": "V–V", "distance_Å": 5.51, "neighbours": 2, "spins": "parallel", "J_meV": -0.13}]}, "ground_state": {"method": "r²SCAN+U", "program": "dft", "energy_above_hull_meV_per_atom": 15, "magnetic_order": "antiferromagnetic"}, "notes_on_the_results": {"notes": ["They are fitted to E = −Σ J e·e over pairs of unit vectors, so a positive J favours parallel spins. There are 6 couplings, out to 9.2 Å, which take in those of longer bonds. Of the couplings, 3 are too small to tell from none, and taken as none. The fit has no separate term for 2 bonds within that reach. The fit misses the energies by 0.02 meV per spin, where those energies span 4.8 meV per spin.", "All of one atom's couplings add up to: V +4.57 meV. In such a sum each counts as positive where it favours this order. In the model, parallel spins lie 4.5 meV per spin above this order, with the structure held.", "In the model this order is stable against every small turn, so no spiral, canting or other order lies lower.", "In one direction its order has next to no stiffness, since its layers or chains are hardly coupled or since couplings cancel, and a lone layer or chain of such spins never quite orders. So the Monte Carlo's figure is only an estimate: the temperature at which the order spreads across the finite sample that was simulated, or across one of its layers. Whether and where the real crystal orders would depend on its anisotropy and on quantum fluctuations, which are left out.", "The magnons are from linear spin-wave theory without anisotropy. The long waves' speed in the slowest direction couldn't be settled."]}, "run_times": {"this_property": ["r²SCAN+U single point, 10 runs (spin-polarised): from 15 s (32 atoms, 18 k-points) to 36 s (64 atoms, 16 k-points) on 16 vCPUs (AMD EPYC), summing to 4.8 min.", "r²SCAN+U single point, 3 runs (32 atoms, 18 k-points, spin-polarised): 36 to 45 s each on 4 vCPUs (AMD EPYC), summing to 2.1 min.", "UppASD, classical Heisenberg Monte Carlo temperature scan with the model's ground state and spin waves (8 spins and 24 couplings per cell, supercells of some thousands of spins): 40 s on 16 vCPUs (AMD EPYC).", "Together these used 96 vCPU-minutes."]}}